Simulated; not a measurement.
{"formula": "Ag3MoO3F3", "space_group": "R3", "property": "Raman spectrum", "method": {"name": "harmonic modes at Γ, from force constants, Born charges and Raman tensors by perturbation theory in r²SCAN, with Placzek's formula for a powder's areas at 532 nm and 300 K, off resonance", "program": "The DFT code, with our own scripts for the modes, their symmetries and their areas", "known_error": "In our tests on 40 insulators, half of 110 measured Raman lines were met within 1.4%, and nine in ten within 7%; the line of largest area was the one that is measured strongest in 8 of 10 crystals (whose spectra we took from memory), and no efficiency was set against a measured one."}, "notes": ["Strongest means of largest area. Widths aren't calculated, and a narrow line may stand taller.", "Only a few kinds of bond are examined in naming a mode's motion, so it may also stretch others.", "Stability away from Γ wasn't calculated.", "The remaining notes are on the crystal's structure and ground state.", "r²SCAN puts Cu's and Ag's filled d levels too high, so such a compound's gap is typically 0.8 to 1.5 eV too narrow, and can close."], "caution": "Some of these results are doubtful; see the notes after them.", "structure": {"cell": {"a": 5.918, "c": 13.725}, "sites": [["Ag", "3a", 0, 0, 0], ["Ag", "3a", 0, 0, 0.2258], ["Ag", "3a", 0, 0, 0.4858], ["Mo", "3a", 0, 0, 0.7522], ["O", "9b", 0.0285, 0.2842, 0.8062], ["F", "9b", 0.0928, 0.6929, 0.313]], "relaxed_in": "r²SCAN", "starting_structure": "a calculated one from the Open Quantum Materials Database"}, "values": {"lines_allowed_by_symmetry": 18, "strongest_line_cm-1": 853, "strongest_line_percent_of_area": 64, "strongest_line_efficiency_1e-9_per_cm_per_sr": 3000, "total_efficiency_1e-9_per_cm_per_sr": 4800, "lines": [{"frequency_cm-1": 35, "symmetry": "A", "area_percent_of_strongest": null, "kinetic_energy_and_motion": "Ag 80%"}, {"frequency_cm-1": 50, "symmetry": "E", "area_percent_of_strongest": null, "kinetic_energy_and_motion": "Ag 38%, O 36%, F 24%"}, {"frequency_cm-1": 61, "symmetry": "A", "area_percent_of_strongest": 7, "kinetic_energy_and_motion": "Ag 98%"}, {"frequency_cm-1": 86, "symmetry": "A", "area_percent_of_strongest": 3, "kinetic_energy_and_motion": "Ag 57%"}, {"frequency_cm-1": 91, "symmetry": "E", "area_percent_of_strongest": 6, "kinetic_energy_and_motion": "Ag 90%"}, {"frequency_cm-1": 109, "symmetry": "E", "area_percent_of_strongest": 2, "kinetic_energy_and_motion": "Ag 63%, F 19%, O 15%"}, {"frequency_cm-1": 139, "symmetry": "E", "area_percent_of_strongest": 1, "kinetic_energy_and_motion": "F 47%, Ag 30%"}, {"frequency_cm-1": 176, "symmetry": "E", "area_percent_of_strongest": 2, "kinetic_energy_and_motion": "O 31%, F 28%, Mo 28%"}, {"frequency_cm-1": 199, "symmetry": "A", "area_percent_of_strongest": 2, "kinetic_energy_and_motion": "F 86%"}, {"frequency_cm-1": 257, "symmetry": "A", "area_percent_of_strongest": 3, "kinetic_energy_and_motion": "O 61%, F 25%; turns MoO₃ groups"}, {"frequency_cm-1": 280, "symmetry": "E", "area_percent_of_strongest": "<1", "kinetic_energy_and_motion": "F 70%, Mo 17%"}, {"frequency_cm-1": 299, "symmetry": "A", "area_percent_of_strongest": "<1", "kinetic_energy_and_motion": "F 72%, O 25%"}, {"frequency_cm-1": 331, "symmetry": "A", "area_percent_of_strongest": "<1", "kinetic_energy_and_motion": "O 79%, Mo 17%; bends MoO₃ groups"}, {"frequency_cm-1": 350, "symmetry": "E", "area_percent_of_strongest": 15, "kinetic_energy_and_motion": "F 50%, O 48%"}, {"frequency_cm-1": 384, "symmetry": "E", "area_percent_of_strongest": 5, "kinetic_energy_and_motion": "O 50%, F 48%"}, {"frequency_cm-1": 427, "symmetry": "A", "area_percent_of_strongest": "<1", "kinetic_energy_and_motion": "F 78%, Mo 22%; stretches Mo–F"}, {"frequency_cm-1": 764, "symmetry": "E", "area_percent_of_strongest": 7, "kinetic_energy_and_motion": "O 82%, Mo 18%; stretches Mo–O antisymmetrically"}, {"frequency_cm-1": 853, "symmetry": "A", "area_percent_of_strongest": 100, "kinetic_energy_and_motion": "O 94%; stretches Mo–O symmetrically"}], "optical_modes_by_where_symmetry_allows_them": {"Raman and infrared": "9A + 9E"}, "mean_electronic_permittivity": 4.38}, "ground_state": {"method": "r²SCAN", "program": "dft", "energy_above_hull_meV_per_atom": 0, "magnetic_order": "none"}, "notes_on_the_results": {"notes": ["Its lines under 50 cm⁻¹ aren't counted among the strongest, in the shares or in the efficiencies. They lie close to the laser's own line, and their areas go nearly as the inverse square of an unsure frequency. As calculated, and in percent of the strongest line above 50 cm⁻¹, those areas are 2 at 35 and 17 at 50 cm⁻¹.", "In the vibration at 853 cm⁻¹, with the largest move of an atom taken as 0.1 Å, the first-order changes of length include +0.11 Å for Mo–O (1.77 Å long) and −0.08 to −0.05 Å for Ag–O (2.31 to 2.39 Å long, and changing most at 2.39).", "With a least direct gap of only 2.39 eV in r²SCAN, the Raman strengths are rough, and in our test a gap of 1.2 eV gave ZnO the wrong strongest line. They grow fast as a gap narrows, so any error in the gap shows in them, and a laser of 2.33 eV that is near the real gap, or above it, gives other strengths, by resonance.", "Polar modes are given at their transverse frequencies, with only the Raman area that is scattered within about 15 cm⁻¹ of those. Their longitudinal and oblique waves scatter at other frequencies, up to 862 cm⁻¹, and are left out of the lines, the total and the shares."]}, "run_times": {"this_property": ["r²SCAN DFPT Γ-point phonons, permittivity and Born charges with their ground state (10 atoms, 5×5×5 k-mesh, further k-points of its own for the field's response): 29 s on 16 vCPUs (AMD EPYC).", "r²SCAN DFPT Raman tensors and χ⁽²⁾ with their ground state (10 atoms, 4×4×4 k-mesh, further k-points of its own for the field's response): 80 s on 16 vCPUs (AMD EPYC).", "Together these used 29 vCPU-minutes."]}}